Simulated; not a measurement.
{"formula": "Sr2FeAlO6", "space_group": "P4/mmm", "property": "relaxed structure and formation energy", "method": {"name": "r²SCAN+U (U = 2.5 eV on Fe)", "program": "dft", "known_error": "On oxides and halides with a U in our tests, it missed measured formation enthalpies by 0.03 eV per atom and volumes by 1% on average. Its competing phases and elements may have used any of our builds. Put on one zero, their energies agreed within 0.13 meV per atom in nine of ten, but about one magnetic run in fifty ended in another state."}, "notes": ["A learned potential took the relaxation's first steps, and DFT finished it. No distortion of lower symmetry was looked for, except any that an order of spins or orbitals brings, so the crystal may be unstable against one.", "The hull is built from a list of measured and predicted phases of these elements, in the same method. Most of those were relaxed by a learned potential and then loosely by DFT, which in a few left the potential's cell as it was.", "The energies of the metals with a U, and of O₂, F₂ and Cl₂, each have a shift that is fitted to measured formation enthalpies.", "The states at the Fermi level are averaged over about 0.1 eV.", "A label such as O1 counts that element's sites, in the structure's order.", "The formation energy is relative to fcc Sr (ferromagnetic in r²SCAN, unlike the real metal; the moments lower that metal by about 8 meV per Sr atom), Fe's fitted energy, fcc Al and O₂'s fitted energy.", "Our list of phases has no other structure of this formula, so none was compared.", "r²SCAN+U can choose the wrong magnetic order, or give one to a crystal that really has none."], "caution": "Some of these results are doubtful; see the notes after them.", "structure": {"cell": {"a": 3.811, "c": 7.618}, "sites": [["Sr", "2g", 0, 0, 0.2532], ["Fe", "1c", 0.5, 0.5, 0], ["Al", "1d", 0.5, 0.5, 0.5], ["O", "2e", 0, 0.5, 0.5], ["O", "2f", 0, 0.5, 0], ["O", "2h", 0.5, 0.5, 0.2433]], "relaxed_in": "r²SCAN+U (U = 2.5 eV on Fe)", "before_relaxation": {"source": "a calculated one, made by putting other elements into a structure from the Materials Project or the Crystallography Open Database and relaxing it with the learned potential PET-OMat", "space_group": "P4/mmm", "cell": {"a": 3.868, "c": 7.718}, "sites": [["Sr", "2g", 0, 0, 0.251], ["Fe", "1c", 0.5, 0.5, 0], ["Al", "1d", 0.5, 0.5, 0.5], ["O", "2e", 0, 0.5, 0.5], ["O", "2f", 0, 0.5, 0], ["O", "2h", 0.5, 0.5, 0.2504]]}}, "values": {"formation_energy_eV_per_atom": -2.598, "energy_above_hull_meV_per_atom": 42, "band_gap_eV": 0.0, "states_at_fermi_level_per_eV_per_atom": 0.27, "unenhanced_sommerfeld_coefficient_mJ_per_K2_per_mol_of_atoms": 0.65, "density_g_per_cm3": 5.31, "volume_Å3_per_atom": 11.07, "magnetic_order": "ferromagnetic", "kind_of_order_is_decided_in_this_method": true, "net_moment_μB_per_formula_unit": 4.13, "dimensions_of_bonding": 3, "is_polar": false, "nearest_neighbours_Å": {"Fe–O": 1.85, "Al–O": 1.91, "Sr–O": 2.68}, "neighbours": {"Sr": "12 O (4 at 2.68, 4 at 2.70 and 4 at 2.71 Å) [SrO₁₂ cuboctahedron]", "Fe": "6 O (2 at 1.85 and 4 at 1.91 Å) [FeO₆ octahedron]", "Al": "6 O (4 at 1.91 and 2 at 1.96 Å) [AlO₆ octahedron]", "O1": "2 Al at 1.91 Å (180° apart) and 4 Sr at 2.68 Å", "O2": "2 Fe at 1.91 Å (180° apart) and 4 Sr at 2.71 Å", "O3": "1 Fe at 1.85 Å, 1 Al at 1.96 Å (Fe–O–Al 180°) and 4 Sr at 2.70 Å"}, "shortest_distances_of_other_pairs_Å": {"Sr–Al": 3.29, "Sr–Fe": 3.31, "Sr–Sr": 3.76, "Fe–Al": 3.81, "Fe–Fe": 3.81, "Al–Al": 3.81}, "lowest_mixture_of_other_formulas": [{"formula": "SrFeO3", "space_group": "Pm-3m", "share_of_atoms": 0.5, "formation_energy_eV_per_atom": -2.236, "structure_is_from": "the Materials Project"}, {"formula": "SrAl2O4", "space_group": "P2_1", "share_of_atoms": 0.35, "formation_energy_eV_per_atom": -3.408, "structure_is_from": "the Materials Project"}, {"formula": "SrO2", "space_group": "C2/c", "share_of_atoms": 0.15, "formation_energy_eV_per_atom": -2.196, "structure_is_from": "OQMD"}], "energy_above_that_mixture_meV_per_atom": 42}, "notes_on_the_results": {"notes": ["Through its 12 O, Sr shares faces with 6 Sr, 4 Fe and 4 Al, and corners with 12 Sr. Through its 6 O, Fe shares faces with 8 Sr, and corners with 4 Fe (Fe–O–Fe 180°) and 2 Al. Through its 6 O, Al shares faces with 8 Sr, and corners with 2 Fe and 4 Al (Al–O–Al 180°).", "The SrO₂ in the mixture lies 9 meV per atom below a measured form, which is in space group I4/mmm (COD 1010114).", "Occupations of the d shells' natural orbitals, out of 1 for each spin, with U = 2.5 eV on Fe: Fe, majority 1.00 × 3, 0.85, 0.75 and minority 0.35, 0.30, 0.21 × 2, 0.18.", "The electrons with a U may settle in several states, and this is the lowest that a search found in this cell.", "Its electrons could fill whole bands, but these overlap the next by at least 1.39 eV.", "The crystal comes out as a metal with its U, which suits insulators: a U favours moments, and an order of charges or orbitals that would open a gap can be missed."]}, "run_times": {"relaxation_and_ground_state": ["r²SCAN+U single point, 28 runs (spin-polarised): from 7 s (10 atoms, 75 k-points, light settings) to 78 s (10 atoms, 784 k-points) on 4 vCPUs (AMD EPYC), summing to 7.8 min.", "r²SCAN+U single point, 4 runs (spin-polarised): from 9 s (20 atoms, 144 k-points, light settings) to 22 s (40 atoms, 96 k-points, light settings) on 16 vCPUs (AMD EPYC), summing to 54 s.", "r²SCAN+U search for the lowest filling of the orbitals, 2 runs (10 atoms, 32 k-points, spin-polarised, light settings): 7 to 69 s each on 4 vCPUs (AMD EPYC).", "r²SCAN+U relaxation, 3 runs (spin-polarised): from 11 s (10 atoms, 384 k-points, 6 steps) to 25 s (10 atoms, 784 k-points, 4 steps) on 16 vCPUs (AMD EPYC), summing to 49 s.", "r²SCAN+U single point (10 atoms, 216 k-points, light settings): 9 s on 4 vCPUs (AMD EPYC).", "r²SCAN+U single point with band energies (10 atoms, 784 k-points, bands at 175 k-points, spin-polarised): 25 s on 16 vCPUs (AMD EPYC).", "Together these used 71 vCPU-minutes."]}}